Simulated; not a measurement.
{"formula": "K2NaSbF6", "space_group": "P2_1/c", "property": "Mössbauer parameters", "of": {"nucleus": "121Sb"}, "method": {"name": "r²SCAN", "program": "dft", "known_error": "In our tests its isomer shifts missed 16 measured ones by 0.5 mm/s on average, and its quadrupole couplings missed 83 measured ones of various elements, three of them Sb's, by 10% in the median."}, "notes": ["The parameters are for atoms at rest. Velocities are for the γ ray of 37.13 keV. The coupling is eQVzz, for the ground level's tabulated quadrupole moment Q of −543 mb (Stone, IAEA, INDC(NDS)-0833, 2021).", "The isomer shift is against InSb, from the density at the nucleus by a straight line that is fitted to the measured shifts of 16 sites. In our tests that line put InSb itself at +0.47 mm/s, and not at zero. How well it ranks similar crystals hasn't been tested.", "Spin–orbit coupling is left out, which can move the gradients at and beside Sb. In our tests it moved some heavy elements' by next to nothing, and Bi's in Bi₂Se₃ by over half.", "The remaining notes are on the crystal's structure and ground state.", "The gap of a halide in r²SCAN is typically 25 to 35% too narrow, by our tests.", "With spin–orbit coupling a gap in r²SCAN is usually too narrow, so it needn't be nearer the real one than the gap without."], "values": {"sites": {"Sb": {"isomer_shift_mm_per_s": -12.46, "quadrupole_coupling_mm_per_s": -0.42, "Vzz_1e21_V_per_m2": 0.96, "asymmetry": 0.79, "Vzz_axis": "at 55° to its shortest bond (to F)"}}}, "structure": {"cell": {"a": 6.117, "b": 6.242, "c": 10.578, "beta": 124.84}, "sites": [["K", "4e", 0.2369, 0.0447, 0.7487], ["Na", "2a", 0, 0, 0], ["Sb", "2d", 0.5, 0, 0.5], ["F", "4e", 0.1702, 0.2033, 0.4576], ["F", "4e", 0.2526, 0.7153, 0.4542], ["F", "4e", 0.3377, 0.0284, 0.2543]], "relaxed_in": "r²SCAN", "starting_structure": "a calculated one from the Alexandria database"}, "ground_state": {"method": "r²SCAN", "program": "dft", "energy_above_hull_meV_per_atom": 77, "magnetic_order": "none"}, "notes_on_the_results": {"notes": ["By Löwdin's projections, Sb's valence shell holds 1.89 s and 1.38 p electrons, of which the p orbital along the axis of Vzz holds 0.45 electrons, and the two across it 0.46 each on average. These counts move charge from anions to cations, so they compare only between sites with like neighbours, and to about 0.03 electron. In our tests an imbalance of under 0.2 electron followed the gradient poorly. In a few test crystals an s electron was worth about −19 mm/s of shift, and a p electron +1."]}, "run_times": {"this_property": ["r²SCAN single point with electric field gradients (20 atoms, 120 k-points): 16 s on 16 vCPUs (Intel Xeon).", "r²SCAN single point (20 atoms, 120 k-points): 20 s on 16 vCPUs (Intel Xeon).", "Together these used 9.6 vCPU-minutes."]}}